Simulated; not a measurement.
{"formula": "Hf2GaC", "space_group": "P6_3/mmc", "property": "surface energy and work function", "of": {"face": "(1 0 -1 1)", "termination": "half a plane of C, with Ga at 0.23 Å beneath it as cut"}, "method": {"name": "r²SCAN on a slab", "program": "dft", "known_error": "In our r²SCAN tests, work functions were 0.2 eV too low on average and up to 0.7 (37 faces of 16 crystals), and five elements' mean surface energies within 21% of measurement; compounds' are untested."}, "notes": ["The surface stress is rough: in our test on one face of a metal, it went from 0.8 to 1.9 N/m with the mesh and the thickness.", "The cut leaves half of one plane on each side, and a face that ends in a whole plane can have very different values.", "The cut breaks 23.6 Hf–Hf (3.13 to 3.28 Å), 10.7 Hf–C (2.27 Å), 8.6 Ga–Ga (3.28 Å) and 8.6 Hf–Ga (2.93 Å) bonds per nm², for the two new faces together.", "The slab is bare and stoichiometric. A learned potential (PET-OMat) chose its cut and starting positions, from which r²SCAN relaxed it. A reconstruction may have been missed, and no other thickness was tried.", "The values leave out spin–orbit coupling."], "structure": {"cell": {"a": 3.279, "c": 13.929}, "sites": [["Hf", "4f", "1/3", "2/3", 0.5894], ["Ga", "2c", "1/3", "2/3", 0.25], ["C", "2a", 0, 0, 0]], "relaxed_in": "r²SCAN", "starting_structure": "a calculated one, made by putting other elements into a structure from the Materials Project or the Crystallography Open Database and relaxing it with the learned potential PET-OMat", "slab": {"atoms": 64, "thickness_A": 11.1, "surface_cell": {"a": 6.56, "b": 14.31, "gamma": 83.4}}}, "values": {"surface_energy_J_per_m2": 2.14, "work_function_eV": 4.01, "tensile_surface_stress_averaged_over_directions_N_per_m": 0.8, "outer_atoms_move_out_from_slab_middle_A": {"C": -0.34}}, "ground_state": {"method": "r²SCAN", "program": "dft", "energy_above_hull_meV_per_atom": 20, "magnetic_order": "none"}, "notes_on_the_results": {"notes": ["Another cut of this face gives 2.19 J/m², as the mean of its two sides."]}, "run_times": {"this_property": ["The learned potential PET-OMat, first guess at the structure, which DFT may not use (8 atoms): 9 s on 4 vCPUs (Intel Xeon).", "The learned potential PET-OMat, screening and relaxations of candidate slabs, 3 runs (at most 112 atoms): from 66 s (1 face) to 4.3 min (13 faces) on 16 vCPUs (AMD EPYC), summing to 7.1 min.", "r²SCAN relaxation in a fixed cell, 2 runs (cell with vacuum): 25 s (8 atoms, 121 k-points, 5 steps) and 2.4 min (32 atoms, 33 k-points, 6 steps) on 4 vCPUs (Intel Xeon).", "r²SCAN relaxation in a fixed cell (32 atoms, 33 k-points, cell with vacuum, 6 steps): 2.8 min on 16 vCPUs (AMD EPYC).", "r²SCAN single point, 5 runs: from 23 s (8 atoms, 289 k-points, cell with vacuum) to 2.4 min (32 atoms, 68 k-points, cell with vacuum) on 4 vCPUs, summing to 5.4 min.", "r²SCAN single point (32 atoms, 68 k-points, cell with vacuum): 6 s on one H100 GPU.", "r²SCAN relaxation in a fixed cell (64 atoms, 18 k-points, cell with vacuum, 6 steps): 4.2 min on 16 vCPUs (Intel Xeon).", "r²SCAN single point, 2 runs: 88 s (16 atoms, 864 k-points) and 4.8 min (64 atoms, 36 k-points, cell with vacuum) on 16 vCPUs (Intel Xeon).", "Together these used 6.0 vCPU-hours and 6 s of an H100.", "These runs were for 4 cuts of its faces together."]}}